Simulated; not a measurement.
{"formula": "Zn4P6N12Se", "space_group": "I-43m", "property": "spin–orbit splittings at the band edges", "method": {"name": "r²SCAN with spin–orbit coupling", "program": "dft", "known_error": "In our tests on 11 semiconductors with no atom heavier than tellurium, r²SCAN's split-off energies were typically 5% under the measured ones (in Carrier and Wei, arXiv:cond-mat/0403409), while its gaps are usually too narrow, and its spin splittings have had only one test against measurement (Sakano et al., arXiv:1205.3005)."}, "notes": ["The bands, and so the gap, were made self-consistent with spin–orbit coupling, with no atom moved.", "The remaining notes are on the crystal's structure and ground state.", "The gap in r²SCAN is typically 20 to 30% too narrow, by our tests."], "structure": {"cell": {"a": 8.225}, "sites": [["Zn", "8c", 0.1716, 0.1716, 0.1716], ["P", "12d", 0.25, 0.5, 0], ["N", "24g", 0.141, 0.141, 0.4128], ["Se", "2a", 0, 0, 0]], "relaxed_in": "r²SCAN", "starting_structure": "a calculated one from the Open Quantum Materials Database"}, "values": {"r²SCAN_gap_without_the_coupling_eV": 4.83, "r²SCAN_gap_with_the_coupling_eV": 4.83, "valence_top_at": "N", "conduction_bottom_at": "Γ", "valence_spin_splitting_meV": 0, "valence_spin_splitting_coefficient_α_eV_Å": "under 0.05", "conduction_spin_splitting_meV": 0, "conduction_spin_splitting_coefficient_α_eV_Å": "under 0.05"}, "ground_state": {"method": "r²SCAN", "program": "dft", "energy_above_hull_meV_per_atom": 0, "magnetic_order": "none"}, "notes_on_the_results": {"notes": ["Without the coupling, neither edge is a threefold level that lies clear of the other bands, so no split-off energy is given.", "Spins at the valence edge: the band's two branches lie within 1 meV of each other. Near N they have no splitting that is linear in k, or one with a coefficient under 0.05 eV Å.", "Spins at the conduction edge: the band's two branches lie within 1 meV of each other. Near Γ they have no splitting that is linear in k, or one with a coefficient under 0.05 eV Å."]}, "run_times": {"this_property": ["r²SCAN+SOC single point with band energies (23 atoms, 32 k-points, with a search for the band edges): 1.7 min on 16 vCPUs (AMD EPYC)."]}}